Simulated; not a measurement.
{"formula": "LaFeO3", "space_group": "Imma", "property": "Bader charges", "method": {"name": "r²SCAN+U (U = 2.5 eV on Fe), with Bader's analysis of the density", "program": "our DFT code", "known_error": "In our tests on over 100 crystals, our DFT code's and VASP's mean charges of an element differed by 0.01 e in the median, and by about 0.3 e at most, in perchlorates, where our DFT code's match a calculation with all the electrons."}, "notes": ["A Bader charge is not an oxidation state: in a salt it's usually smaller, and in an alloy it also counts how the atoms share the space.", "Our own script averages the atoms' charges, and gives any maximum of the density on a bond between two like atoms of a non-metal or metalloid to those atoms.", "The remaining notes are on the crystal's structure and ground state.", "In our tests on oxides, the gap in r²SCAN with a U missed measured ones by 0.5 eV on average, and was about as often too wide as too narrow.", "r²SCAN+U can choose the wrong magnetic order, or give one to a crystal that really has none."], "structure": {"cell": {"a": 5.538, "b": 7.853, "c": 5.597}, "sites": [["La", "4e", 0, 0.25, 0.4915], ["Fe", "4a", 0, 0, 0], ["O", "4e", 0, 0.25, 0.9167], ["O", "8g", 0.25, 0.0458, 0.25]], "relaxed_in": "r²SCAN+U (U = 2.5 eV on Fe)", "starting_structure": "a calculated one from the Open Quantum Materials Database"}, "values": {"mean_charges_e": {"La": 2.15, "Fe": 1.89, "O": -1.35}, "mean_basin_volumes_Å3": {"La": 17.6, "Fe": 7.2, "O": 12.0}}, "ground_state": {"method": "r²SCAN+U", "program": "our DFT code", "energy_above_hull_meV_per_atom": 0, "magnetic_order": "antiferromagnetic"}, "run_times": {"this_property": ["Our DFT code, r²SCAN+U single point with Bader charges (10 atoms, 300 k-points, spin-polarised): 19 s on 16 vCPUs (AMD EPYC)."]}}